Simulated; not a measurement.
{"formula": "SrPd2Al10", "space_group": "Cmcm", "property": "plasma frequency and Fermi velocity", "method": {"name": "r²SCAN", "program": "The DFT code and BoltzTraP2 26.3.1", "known_error": "In our tests on 28 metals, its plasma frequencies missed the measured ones by 13% in the median and were mostly too high, most of all in the magnets Fe and FeSn, at 1.7 and 2.6 times the measured."}, "notes": ["BoltzTraP2 interpolated the bands from 4000 irreducible k-points. The sums over the Fermi surface are at 300 K, without spin–orbit coupling. The plasma frequency is Drude's, unscreened. All electrons are taken to have one mean free path λ, which isn't calculated. Correlations that make electrons heavier are left out."], "structure": {"cell": {"a": 9.164, "b": 10.411, "c": 9.296}, "sites": [["Sr", "4c", 0, 0.1228, 0.25], ["Pd", "8d", 0.25, 0.25, 0], ["Al", "8e", 0.2232, 0, 0], ["Al", "8f", 0, 0.1632, 0.6044], ["Al", "8f", 0, 0.3864, 0.0615], ["Al", "8g", 0.143, 0.6211, 0.25], ["Al", "8g", 0.2352, 0.3699, 0.25]], "relaxed_in": "r²SCAN", "starting_structure": "a calculated one from the Alexandria database"}, "values": {"plasma_frequency_eV": 3.73, "rms_fermi_velocity_1e5_m_per_s": 5.05, "resistivity_times_mean_free_path_1e-16_ohm_m2": 19.6, "lowest_plasma_frequency_eV": 2.99, "highest_plasma_frequency_eV": 4.28, "resistivity_times_mean_free_path_along_best_axis_1e-16_ohm_m2": 15.7, "resistivity_times_mean_free_path_along_worst_axis_1e-16_ohm_m2": 27.2}, "ground_state": {"method": "r²SCAN", "program": "dft", "energy_above_hull_meV_per_atom": 31, "magnetic_order": "none"}, "notes_on_the_results": {"notes": ["The plasma frequency is 4.28 eV along c, 3.79 along a and 2.99 along b, with a root mean square of 3.73. On their own k-mesh, these sums have 0.36 states per eV and atom at the Fermi level.", "The resistivity times λ is 15.7 × 10⁻¹⁶ Ω m² along c, 19.1 along a and 27.2 along b, with a harmonic mean of 19.6."]}, "run_times": {"this_property": ["r²SCAN single point with band energies, 15 runs (26 atoms, 108 k-points): from 13 s (bands at 42 k-points) to 83 s (bands at 1,000 k-points) on 16 vCPUs (AMD EPYC), summing to 11 min.", "BoltzTraP2, band interpolation and Boltzmann transport, 5 runs (26 atoms, 10 bands): from 4 s (42 irreducible k-points) to 19 s (1,464 irreducible k-points) on 4 vCPUs (AMD EPYC), summing to 39 s.", "BoltzTraP2, band interpolation and Boltzmann transport (26 atoms, 10 bands, 4,000 irreducible k-points): 73 s on 32 vCPUs (AMD EPYC).", "Together these used 3.5 vCPU-hours."]}}